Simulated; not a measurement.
{"formula": "Cs2AgCuBr4Cl2", "space_group": "I4/mmm", "property": "plasma frequency and Fermi velocity", "method": {"name": "r²SCAN+U+rVV10 (U = 3 eV on Cu)", "program": "The DFT code and BoltzTraP2 26.3.1", "known_error": "In our tests on 28 metals, its plasma frequencies missed the measured ones by 13% in the median and were mostly too high, most of all in the magnets Fe and FeSn, at 1.7 and 2.6 times the measured."}, "notes": ["BoltzTraP2 interpolated the bands from 1183 irreducible k-points. The sums over the Fermi surface are at 300 K, without spin–orbit coupling. The plasma frequency is Drude's, unscreened. All electrons are taken to have one mean free path λ, which isn't calculated. Correlations that make electrons heavier are left out."], "caution": "Some of these results are doubtful; see the notes after them.", "values": {"plasma_frequency_eV": 0.69, "rms_fermi_velocity_1e5_m_per_s": 2.54, "resistivity_times_mean_free_path_1e-16_ohm_m2": 299, "lowest_plasma_frequency_eV": 0.31, "highest_plasma_frequency_eV": 0.81, "resistivity_times_mean_free_path_along_best_axis_1e-16_ohm_m2": 227, "resistivity_times_mean_free_path_along_worst_axis_1e-16_ohm_m2": 818}, "structure": {"cell": {"a": 7.357, "c": 10.781}, "sites": [["Cs", "4d", 0, 0.5, 0.25], ["Ag", "2a", 0, 0, 0], ["Cu", "2b", 0, 0, 0.5], ["Br", "8h", 0.2706, 0.2706, 0], ["Cl", "4e", 0, 0, 0.2241]], "relaxed_in": "r²SCAN+U+rVV10 (U = 3 eV on Cu)", "starting_structure": "a calculated one from the Open Quantum Materials Database"}, "ground_state": {"method": "r²SCAN+U+rVV10", "program": "dft", "energy_above_hull_meV_per_atom": 21, "magnetic_order": "none"}, "notes_on_the_results": {"notes": ["The plasma frequency is 0.81 eV in the ab plane and 0.31 along c, with a root mean square of 0.69. On their own k-mesh, these sums have 0.081 states per eV and atom at the Fermi level.", "The resistivity times λ is 227 × 10⁻¹⁶ Ω m² in the ab plane and 818 along c, with a harmonic mean of 299.", "In this method it has few carriers, whose number rests on a slight overlap of the bands, so these figures are only rough.", "The remaining notes are on the crystal's structure and ground state.", "The crystal comes out as a metal with its U, which suits insulators: a U favours moments, and an order of charges or orbitals that would open a gap can be missed."]}, "run_times": {"this_property": ["r²SCAN+U+rVV10 single point with band energies, 9 runs (10 atoms, 7×7×7 k-mesh): from 9 s (bands at 30 k-points) to 40 s (bands at 1,183 k-points) on 16 vCPUs, summing to 2.8 min.", "BoltzTraP2, band interpolation and Boltzmann transport, 5 runs (10 atoms, 3 bands): from 2 s (180 irreducible k-points) to 12 s (1,183 irreducible k-points) on 4 vCPUs (Intel Xeon), summing to 23 s.", "Together these used 47 vCPU-minutes."]}}